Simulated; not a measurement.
{"formula": "Ba2CeUS6", "space_group": "P2_1/c", "property": "effective masses", "method": {"name": "r²SCAN+rVV10 without spin–orbit coupling or phonons, as the bare bands' conductivity masses, averaged over each edge's carriers at 300 K", "program": "The DFT code and BoltzTraP2 26.3.1", "known_error": "Our tests don't cover masses that fail their checks, or that are from a gap under 0.1 eV."}, "notes": ["Values are capped at 50 mₑ. A heavier mass is only rough, and the interpolation's noise can make it far too light.", "In reality an actinide's 5f bands are much changed by spin–orbit coupling and by correlation, which are left out, so the figures for any edge that is made of them are only a rough guide.", "The remaining notes are on the crystal's structure and ground state.", "r²SCAN leaves the 4f electron of trivalent Ce at the Fermi level, which can make an insulator a metal. A partly filled 4f shell has several states in r²SCAN, and a calculation can end in one that is up to 0.1 eV per atom above the lowest.", "A partly filled 5f shell has several states in r²SCAN, and a calculation can end in one that is up to 0.1 eV per atom above the lowest, with another gap and another ranking of the magnetic orders.", "The ground state's moments on uranium are the spins alone, without the orbital moments that spin–orbit coupling brings. The real moments on uranium, and their order, may be quite different, or they may vanish.", "r²SCAN puts the filled 5f levels of uranium too high and the empty ones too low, so the real gap may be much wider than r²SCAN's.", "r²SCAN+rVV10 can choose the wrong magnetic order, or give one to a crystal that really has none."], "caution": "Some of these results are doubtful; see the notes after them.", "structure": {"cell": {"a": 7.224, "b": 7.544, "c": 12.651, "beta": 124.68}, "sites": [["Ba", "4e", 0.2685, 0.0656, 0.7499], ["Ce", "2a", 0, 0, 0], ["U", "2d", 0.5, 0, 0.5], ["S", "4e", 0.1648, 0.0249, 0.2591], ["S", "4e", 0.2548, 0.6915, 0.0479], ["S", "4e", 0.3623, 0.2094, 0.0507]], "relaxed_in": "r²SCAN+rVV10", "starting_structure": "a calculated one from the Alexandria database"}, "values": {"electron_mass_mₑ": null, "hole_mass_mₑ": null}, "ground_state": {"method": "r²SCAN+rVV10", "program": "dft", "energy_above_hull_meV_per_atom": 0, "magnetic_order": "antiferromagnetic", "kind_of_order_is_decided_in_this_method": false}, "notes_on_the_results": {"notes": ["Carrier masses, by BoltzTraP2 on the DFT code's bands in r²SCAN+rVV10 without spin–orbit coupling, whose gap is 0.07 eV. They are averaged over the carriers in all of a band edge's valleys at 300 K, with one relaxation time. Below, k is in the reciprocal axes of the conventional cell. The figures in these notes are only a guide, and aren't given as values.", "Electrons, whose edge lies at the zone-boundary point k = (0, 0.5, 0.5): 1.15 mₑ along a, 1.35 along b and 18.5 normal to the ab plane, with a harmonic mean of 1.80. Their density-of-states mass, with all bands and valleys, is 2.55 mₑ. At the edge's own wavevector, the next band of its spin lies 0.12 eV higher. Among the states within 0.1 eV of the edge, that vertical distance falls to about 0.02 eV.", "Holes, whose edge lies at the zone-boundary point k = (0, 0.5, 0.5): 45.7 mₑ along a, 77 along b and 1900 normal to the ab plane, with a harmonic mean of 85. Their density-of-states mass, with all bands and valleys, is 15.3 mₑ. At the edge's own wavevector, the next band of its spin lies 1.24 eV lower. Among the states within 0.1 eV of the edge, that vertical distance falls to about 1.20 eV.", "With a gap under 0.1 eV the masses are unsure, since a slight error in the levels could close it, or change a light mass greatly.", "The remaining notes are on the crystal's structure and ground state.", "The magnetic order is undecided, since the lowest states are too close to rank with confidence."]}, "run_times": {"this_property": ["r²SCAN+rVV10 single point with band energies, 5 runs (20 atoms, 168 k-points, spin-polarised): from 3.9 min (bands at 50 k-points) to 6.3 min (bands at 320 k-points) on 16 vCPUs (Intel Xeon), summing to 26 min.", "BoltzTraP2, band interpolation and Boltzmann transport (20 atoms, 12 bands, 572 irreducible k-points): 8 s on 4 vCPUs (AMD EPYC).", "Together these used 7.0 vCPU-hours."]}}